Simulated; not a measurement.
{"formula": "MgGe2Te3", "space_group": "Immm", "property": "Bader charges", "method": {"name": "r²SCAN+rVV10, with Bader's analysis of the density", "program": "our DFT code", "known_error": "In our tests on over 100 crystals, our DFT code's and VASP's mean charges of an element differed by 0.01 e in the median, and by about 0.3 e at most, in perchlorates, where our DFT code's match a calculation with all the electrons."}, "notes": ["A Bader charge is not an oxidation state: in a salt it's usually smaller, and in an alloy it also counts how the atoms share the space.", "Our own script averages the atoms' charges, and gives any maximum of the density on a bond between two like atoms of a non-metal or metalloid to those atoms.", "The values leave out spin–orbit coupling."], "caution": "The crystal's structure or ground state is in some doubt; see the notes after the results.", "structure": {"cell": {"a": 4.228, "b": 5.926, "c": 12.592}, "sites": [["Mg", "2a", 0, 0, 0], ["Ge", "4i", 0, 0, 0.3343], ["Te", "2d", 0.5, 0, 0.5], ["Te", "4j", 0.5, 0, 0.1662]], "relaxed_in": "r²SCAN+rVV10", "starting_structure": "a calculated one from the Alexandria database"}, "values": {"mean_charges_e": {"Mg": 1.62, "Ge": 0.47, "Te": -0.85}, "mean_basin_volumes_Å3": {"Mg": 7.0, "Ge": 19.8, "Te": 37.0}}, "ground_state": {"method": "r²SCAN+rVV10", "program": "our DFT code", "energy_above_hull_meV_per_atom": 61, "magnetic_order": "none"}, "notes_on_the_results": {"notes": ["The remaining notes are on the crystal's structure and ground state.", "In r²SCAN+rVV10, a gap as narrow as this crystal's is often half the real one, or less."]}, "run_times": {"this_property": ["Our DFT code, r²SCAN+rVV10 single point with Bader charges (6 atoms, 243 k-points): 15 s on 4 vCPUs (AMD EPYC)."]}}